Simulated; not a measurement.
{"formula": "Pd6GaTe", "space_group": "P4/mmm", "property": "Bader charges", "method": {"name": "r²SCAN, with Bader's analysis of the density", "program": "our DFT code", "known_error": "In our tests on over 100 crystals, our DFT code's and VASP's mean charges of an element differed by 0.01 e in the median, and by about 0.3 e at most, in perchlorates, where our DFT code's match a calculation with all the electrons."}, "notes": ["Sites are numbered by element in the order of the structure's list, and are given only where an element's atoms differ by 0.05 e or more.", "A Bader charge is not an oxidation state: in a salt it's usually smaller, and in an alloy it also counts how the atoms share the space.", "Our own script averages the atoms' charges, and gives any maximum of the density on a bond between two like atoms of a non-metal or metalloid to those atoms.", "Electrons between the atoms, as in an electride, count as an atom's unless the density has a maximum there.", "The values leave out spin–orbit coupling."], "values": {"mean_charges_e": {"Pd": -0.17, "Ga": 0.68, "Te": 0.36}, "charges_of_unlike_sites_e": {"Pd1": -0.19, "Pd2": -0.12, "Pd3": -0.18}, "mean_basin_volumes_Å3": {"Pd": 15.7, "Ga": 12.2, "Te": 18.8}}, "structure": {"cell": {"a": 3.984, "c": 7.897}, "sites": [["Pd", "1a", 0, 0, 0], ["Pd", "1b", 0, 0, 0.5], ["Pd", "4i", 0, 0.5, 0.2373], ["Ga", "1c", 0.5, 0.5, 0], ["Te", "1d", 0.5, 0.5, 0.5]], "relaxed_in": "r²SCAN", "starting_structure": "a calculated one from the Alexandria database"}, "ground_state": {"method": "r²SCAN", "program": "our DFT code", "energy_above_hull_meV_per_atom": 65, "magnetic_order": "none"}, "run_times": {"this_property": ["Our DFT code, r²SCAN single point with Bader charges (8 atoms, 810 k-points): 17 s on 4 vCPUs (AMD EPYC)."]}}